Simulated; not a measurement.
{"formula": "La4CuN2", "space_group": "Cmcm", "property": "Bader charges", "method": {"name": "r²SCAN, with Bader's analysis of the density", "program": "our DFT code", "known_error": "In our tests on over 100 crystals, our DFT code's and VASP's mean charges of an element differed by 0.01 e in the median, and by about 0.3 e at most, in perchlorates, where our DFT code's match a calculation with all the electrons."}, "notes": ["Sites are numbered by element in the order of the structure's list, and are given only where an element's atoms differ by 0.05 e or more.", "A Bader charge is not an oxidation state: in a salt it's usually smaller, and in an alloy it also counts how the atoms share the space.", "Our own script averages the atoms' charges, and gives any maximum of the density on a bond between two like atoms of a non-metal or metalloid to those atoms.", "Electrons between the atoms, as in an electride, count as an atom's unless the density has a maximum there.", "The remaining notes are on the crystal's structure and ground state.", "r²SCAN can give a metal moments that are too large, or that the real one lacks, and can choose the wrong order."], "caution": "The crystal's structure or ground state is in some doubt; see the notes after the results.", "values": {"mean_charges_e": {"La": 1.3, "Cu": -1.58, "N": -1.81}, "charges_of_unlike_sites_e": {"La1": 1.52, "La2": 0.85, "La3": 1.42}, "mean_basin_volumes_Å3": {"La": 24.6, "Cu": 29.5, "N": 16.8}}, "structure": {"cell": {"a": 3.746, "b": 12.619, "c": 13.652}, "sites": [["La", "4a", 0, 0, 0], ["La", "4c", 0, 0.4345, 0.25], ["La", "8f", 0, 0.2638, 0.6098], ["Cu", "4c", 0, 0.1078, 0.25], ["N", "8f", 0, 0.3592, 0.0499]], "relaxed_in": "r²SCAN", "starting_structure": "a calculated one from the Alexandria database"}, "ground_state": {"method": "r²SCAN", "program": "our DFT code", "energy_above_hull_meV_per_atom": 86, "magnetic_order": "ferromagnetic", "kind_of_order_is_decided_in_this_method": false}, "notes_on_the_results": {"notes": ["The remaining notes are on the crystal's structure and ground state.", "The magnetic order is undecided, since the lowest states are too close to rank with confidence."]}, "run_times": {"this_property": ["Our DFT code, r²SCAN single point with Bader charges (14 atoms, 320 k-points, spin-polarised): 47 s on 16 vCPUs (AMD EPYC)."]}}